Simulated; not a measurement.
{"formula": "TlMnF4·H2O", "space_group": "C2/c", "property": "infrared spectrum", "method": {"name": "r²SCAN+U (U = 1.7 eV on Mn), from the harmonic vibrations at Γ and the Born charges, with those charges from Berry phases, and with the electronic permittivity in HSE06", "program": "dft", "known_error": "In our tests of r²SCAN on 200 measured infrared and Raman lines of 41 crystals, half of the frequencies were within 1.6% and nine in ten within 7%, soft ones worst, but no intensity was compared with a measurement; none of those tests was on a magnet."}, "notes": ["In our tests HSE06's electronic permittivity was 5% below the measured one in MnO, and 7 to 25% below PBEsol+U's in four oxides.", "By symmetry, the optical modes are 25Ag + 26Bg, seen in Raman spectra alone; and 27Au + 27Bu, seen in infrared spectra alone.", "Only a few kinds of bond are examined in naming a mode's motion, so it may also stretch others.", "The lines are at their harmonic, transverse frequencies. Stability away from Γ wasn't calculated. Intensities are areas, averaged over directions and for a mole of the formula as it's written. A relative one has the largest as 100, and is null where symmetry forbids the line. Brackets give the direction of the field that is absorbed. Only the main shares of the kinetic energy are given.", "Harmonic stretches of bonds to H lie several per cent above the real ones.", "The values leave out spin–orbit coupling.", "The remaining notes are on the crystal's structure and ground state.", "In our tests on five chlorides and bromides, the gap in r²SCAN with a U was up to 1.5 eV too narrow. We have tested no fluoride, whose gap may be several eV too narrow.", "r²SCAN+U can choose the wrong magnetic order, or give one to a crystal that really has none."], "structure": {"cell": {"a": 13.626, "b": 6.6, "c": 10.361, "beta": 102.4}, "sites": [["Tl", "8f", 0.0812, 0.2366, 0.4347], ["Mn", "4c", 0.25, 0.25, 0], ["Mn", "4e", 0, 0.744, 0.25], ["O", "8f", 0.2343, 0.3153, 0.2003], ["H", "8f", 0.1794, 0.4103, 0.2006], ["H", "8f", 0.2059, 0.1205, 0.7468], ["F", "8f", 0.0713, 0.4543, 0.6824], ["F", "8f", 0.0746, 0.0586, 0.6873], ["F", "8f", 0.1052, 0.2453, 0.9384], ["F", "8f", 0.2499, 0.4789, 0.4671]], "relaxed_in": "r²SCAN+U (U = 1.7 eV on Mn)", "starting_structure": "a calculated one from the Materials Project"}, "values": {"infrared_active_lines": 54, "strongest_line_cm-1": 3575, "its_intensity_km_per_mol": 1221, "total_intensity_km_per_mol": 4558, "highest_polar_longitudinal_frequency_cm-1": 3605, "lines": [{"frequency_cm-1": 30, "symmetry": "Bg", "relative_intensity": null, "raman_active": true, "kinetic_energy": "Tl 81%, F 17%"}, {"frequency_cm-1": 31, "symmetry": "Au (∥ b)", "relative_intensity": 0, "raman_active": false, "kinetic_energy": "Tl 96%"}, {"frequency_cm-1": 32, "symmetry": "Bu (⊥ b)", "relative_intensity": 0, "raman_active": false, "kinetic_energy": "Tl 91%"}, {"frequency_cm-1": 35, "symmetry": "Bg", "relative_intensity": null, "raman_active": true, "kinetic_energy": "Tl 92%"}, {"frequency_cm-1": 35, "symmetry": "Ag", "relative_intensity": null, "raman_active": true, "kinetic_energy": "Tl 94%"}, {"frequency_cm-1": 41, "symmetry": "Ag", "relative_intensity": null, "raman_active": true, "kinetic_energy": "Tl 98%"}, {"frequency_cm-1": 48, "symmetry": "Bu (⊥ b)", "relative_intensity": 2, "raman_active": false, "kinetic_energy": "Tl 39%, F 28%, Mn 23%"}, {"frequency_cm-1": 48, "symmetry": "Bg", "relative_intensity": null, "raman_active": true, "kinetic_energy": "Tl 96%"}, {"frequency_cm-1": 54, "symmetry": "Ag", "relative_intensity": null, "raman_active": true, "kinetic_energy": "Tl 95%"}, {"frequency_cm-1": 54, "symmetry": "Au (∥ b)", "relative_intensity": 0, "raman_active": false, "kinetic_energy": "Tl 86%"}, {"frequency_cm-1": 56, "symmetry": "Bu (⊥ b)", "relative_intensity": 2, "raman_active": false, "kinetic_energy": "F 35%, Tl 33%, Mn 22%"}, {"frequency_cm-1": 56, "symmetry": "Au (∥ b)", "relative_intensity": 4, "raman_active": false, "kinetic_energy": "Tl 46%, F 32%, Mn 16%"}, {"frequency_cm-1": 64, "symmetry": "Bg", "relative_intensity": null, "raman_active": true, "kinetic_energy": "F 92%"}, {"frequency_cm-1": 71, "symmetry": "Bu (⊥ b)", "relative_intensity": 0, "raman_active": false, "kinetic_energy": "F 64%, Mn 16%"}, {"frequency_cm-1": 72, "symmetry": "Bg", "relative_intensity": null, "raman_active": true, "kinetic_energy": "F 50%, Mn 24%"}, {"frequency_cm-1": 73, "symmetry": "Ag", "relative_intensity": null, "raman_active": true, "kinetic_energy": "F 58%, Mn 21%"}, {"frequency_cm-1": 74, "symmetry": "Bu (⊥ b)", "relative_intensity": 0, "raman_active": false, "kinetic_energy": "F 77%"}, {"frequency_cm-1": 82, "symmetry": "Bg", "relative_intensity": null, "raman_active": true, "kinetic_energy": "F 59%, O 28%"}, {"frequency_cm-1": 82, "symmetry": "Au (∥ b)", "relative_intensity": 0, "raman_active": false, "kinetic_energy": "F 44%, Mn 32%"}, {"frequency_cm-1": 93, "symmetry": "Bu (⊥ b)", "relative_intensity": 2, "raman_active": false, "kinetic_energy": "F 61%, Mn 28%"}, {"frequency_cm-1": 96, "symmetry": "Bg", "relative_intensity": null, "raman_active": true, "kinetic_energy": "F 75%, O 17%"}, {"frequency_cm-1": 96, "symmetry": "Ag", "relative_intensity": null, "raman_active": true, "kinetic_energy": "F 65%, O 27%"}, {"frequency_cm-1": 110, "symmetry": "Au (∥ b)", "relative_intensity": 0, "raman_active": false, "kinetic_energy": "F 59%, Mn 33%"}, {"frequency_cm-1": 113, "symmetry": "Bg", "relative_intensity": null, "raman_active": true, "kinetic_energy": "F 64%, Mn 30%"}, {"frequency_cm-1": 116, "symmetry": "Au (∥ b)", "relative_intensity": 0, "raman_active": false, "kinetic_energy": "F 57%, Mn 31%"}, {"frequency_cm-1": 118, "symmetry": "Ag", "relative_intensity": null, "raman_active": true, "kinetic_energy": "F 85%"}, {"frequency_cm-1": 121, "symmetry": "Ag", "relative_intensity": null, "raman_active": true, "kinetic_energy": "F 86%"}, {"frequency_cm-1": 144, "symmetry": "Bu (⊥ b)", "relative_intensity": 1, "raman_active": false, "kinetic_energy": "F 64%, Mn 25%"}, {"frequency_cm-1": 153, "symmetry": "Au (∥ b)", "relative_intensity": 0, "raman_active": false, "kinetic_energy": "F 73%, O 17%"}, {"frequency_cm-1": 159, "symmetry": "Ag", "relative_intensity": null, "raman_active": true, "kinetic_energy": "F 73%, O 23%"}, {"frequency_cm-1": 160, "symmetry": "Bu (⊥ b)", "relative_intensity": 0, "raman_active": false, "kinetic_energy": "F 87%"}, {"frequency_cm-1": 163, "symmetry": "Au (∥ b)", "relative_intensity": 0, "raman_active": false, "kinetic_energy": "F 55%, O 34%"}, {"frequency_cm-1": 166, "symmetry": "Bg", "relative_intensity": null, "raman_active": true, "kinetic_energy": "F 85%"}, {"frequency_cm-1": 171, "symmetry": "Bu (⊥ b)", "relative_intensity": 0, "raman_active": false, "kinetic_energy": "O 62%, F 27%", "motion": "shifts H₂O groups"}, {"frequency_cm-1": 178, "symmetry": "Au (∥ b)", "relative_intensity": 0, "raman_active": false, "kinetic_energy": "F 71%, O 21%"}, {"frequency_cm-1": 188, "symmetry": "Bg", "relative_intensity": null, "raman_active": true, "kinetic_energy": "F 75%, O 20%"}, {"frequency_cm-1": 196, "symmetry": "Ag", "relative_intensity": null, "raman_active": true, "kinetic_energy": "F 59%, O 35%"}, {"frequency_cm-1": 199, "symmetry": "Bg", "relative_intensity": null, "raman_active": true, "kinetic_energy": "O 50%, F 42%", "motion": "shifts H₂O groups"}, {"frequency_cm-1": 205, "symmetry": "Bu (⊥ b)", "relative_intensity": 3, "raman_active": false, "kinetic_energy": "F 57%, O 29%"}, {"frequency_cm-1": 212, "symmetry": "Ag", "relative_intensity": null, "raman_active": true, "kinetic_energy": "F 65%, O 31%"}, {"frequency_cm-1": 212, "symmetry": "Au (∥ b)", "relative_intensity": 1, "raman_active": false, "kinetic_energy": "F 53%, O 37%"}, {"frequency_cm-1": 214, "symmetry": "Au (∥ b)", "relative_intensity": 2, "raman_active": false, "kinetic_energy": "F 67%, O 17%"}, {"frequency_cm-1": 221, "symmetry": "Bg", "relative_intensity": null, "raman_active": true, "kinetic_energy": "F 58%, O 33%"}, {"frequency_cm-1": 227, "symmetry": "Bu (⊥ b)", "relative_intensity": 2, "raman_active": false, "kinetic_energy": "F 48%, Mn 34%, O 16%"}, {"frequency_cm-1": 229, "symmetry": "Ag", "relative_intensity": null, "raman_active": true, "kinetic_energy": "F 66%, O 27%"}, {"frequency_cm-1": 237, "symmetry": "Ag", "relative_intensity": null, "raman_active": true, "kinetic_energy": "F 69%, O 27%"}, {"frequency_cm-1": 241, "symmetry": "Au (∥ b)", "relative_intensity": 0, "raman_active": false, "kinetic_energy": "F 69%, Mn 18%"}, {"frequency_cm-1": 244, "symmetry": "Bg", "relative_intensity": null, "raman_active": true, "kinetic_energy": "F 58%, O 25%"}, {"frequency_cm-1": 246, "symmetry": "Bu (⊥ b)", "relative_intensity": 3, "raman_active": false, "kinetic_energy": "F 65%, Mn 25%"}, {"frequency_cm-1": 250, "symmetry": "Bu (⊥ b)", "relative_intensity": 19, "raman_active": false, "kinetic_energy": "F 64%, Mn 30%"}, {"frequency_cm-1": 258, "symmetry": "Bu (⊥ b)", "relative_intensity": 4, "raman_active": false, "kinetic_energy": "F 60%, O 22%, Mn 15%"}, {"frequency_cm-1": 261, "symmetry": "Ag", "relative_intensity": null, "raman_active": true, "kinetic_energy": "F 98%"}, {"frequency_cm-1": 261, "symmetry": "Au (∥ b)", "relative_intensity": 1, "raman_active": false, "kinetic_energy": "F 75%"}, {"frequency_cm-1": 263, "symmetry": "Bg", "relative_intensity": null, "raman_active": true, "kinetic_energy": "F 96%"}, {"frequency_cm-1": 271, "symmetry": "Ag", "relative_intensity": null, "raman_active": true, "kinetic_energy": "F 68%, O 21%"}, {"frequency_cm-1": 278, "symmetry": "Au (∥ b)", "relative_intensity": 0, "raman_active": false, "kinetic_energy": "F 75%"}, {"frequency_cm-1": 278, "symmetry": "Bu (⊥ b)", "relative_intensity": 2, "raman_active": false, "kinetic_energy": "F 75%"}, {"frequency_cm-1": 283, "symmetry": "Bg", "relative_intensity": null, "raman_active": true, "kinetic_energy": "F 57%, Mn 31%"}, {"frequency_cm-1": 284, "symmetry": "Ag", "relative_intensity": null, "raman_active": true, "kinetic_energy": "F 77%"}, {"frequency_cm-1": 286, "symmetry": "Au (∥ b)", "relative_intensity": 0, "raman_active": false, "kinetic_energy": "F 71%"}, {"frequency_cm-1": 300, "symmetry": "Au (∥ b)", "relative_intensity": 0, "raman_active": false, "kinetic_energy": "F 80%, Mn 17%"}, {"frequency_cm-1": 303, "symmetry": "Bg", "relative_intensity": null, "raman_active": true, "kinetic_energy": "F 49%, Mn 32%, O 16%"}, {"frequency_cm-1": 309, "symmetry": "Bu (⊥ b)", "relative_intensity": 3, "raman_active": false, "kinetic_energy": "F 62%, Mn 33%", "motion": "stretches Mn–F"}, {"frequency_cm-1": 357, "symmetry": "Bu (⊥ b)", "relative_intensity": 7, "raman_active": false, "kinetic_energy": "O 48%, Mn 27%, F 20%"}, {"frequency_cm-1": 369, "symmetry": "Au (∥ b)", "relative_intensity": 0, "raman_active": false, "kinetic_energy": "O 49%, Mn 37%"}, {"frequency_cm-1": 383, "symmetry": "Ag", "relative_intensity": null, "raman_active": true, "kinetic_energy": "F 65%, O 33%", "motion": "stretches Mn–F"}, {"frequency_cm-1": 385, "symmetry": "Bg", "relative_intensity": null, "raman_active": true, "kinetic_energy": "F 68%, O 28%", "motion": "stretches Mn–F"}, {"frequency_cm-1": 401, "symmetry": "Bg", "relative_intensity": null, "raman_active": true, "kinetic_energy": "F 89%", "motion": "stretches Mn–F"}, {"frequency_cm-1": 404, "symmetry": "Bu (⊥ b)", "relative_intensity": 1, "raman_active": false, "kinetic_energy": "F 82%", "motion": "stretches Mn–F"}, {"frequency_cm-1": 463, "symmetry": "Au (∥ b)", "relative_intensity": 0, "raman_active": false, "kinetic_energy": "F 68%, Mn 30%", "motion": "stretches Mn–F"}, {"frequency_cm-1": 464, "symmetry": "Bu (⊥ b)", "relative_intensity": 2, "raman_active": false, "kinetic_energy": "F 48%, H 29%, Mn 22%", "motion": "stretches Mn–F"}, {"frequency_cm-1": 471, "symmetry": "Bg", "relative_intensity": null, "raman_active": true, "kinetic_energy": "H 82%", "motion": "turns H₂O groups"}, {"frequency_cm-1": 478, "symmetry": "Bu (⊥ b)", "relative_intensity": 38, "raman_active": false, "kinetic_energy": "H 52%, F 25%, Mn 21%", "motion": "stretches Mn–F"}, {"frequency_cm-1": 518, "symmetry": "Ag", "relative_intensity": null, "raman_active": true, "kinetic_energy": "H 56%, F 41%", "motion": "turns H₂O groups"}, {"frequency_cm-1": 522, "symmetry": "Au (∥ b)", "relative_intensity": 0, "raman_active": false, "kinetic_energy": "H 61%, F 35%", "motion": "turns H₂O groups"}, {"frequency_cm-1": 540, "symmetry": "Ag", "relative_intensity": null, "raman_active": true, "kinetic_energy": "F 83%, H 15%", "motion": "stretches Mn–F"}, {"frequency_cm-1": 543, "symmetry": "Bg", "relative_intensity": null, "raman_active": true, "kinetic_energy": "F 98%", "motion": "stretches Mn–F"}, {"frequency_cm-1": 553, "symmetry": "Ag", "relative_intensity": null, "raman_active": true, "kinetic_energy": "F 74%, H 23%", "motion": "stretches Mn–F"}, {"frequency_cm-1": 564, "symmetry": "Ag", "relative_intensity": null, "raman_active": true, "kinetic_energy": "F 56%, Mn 43%", "motion": "stretches Mn–F"}, {"frequency_cm-1": 564, "symmetry": "Au (∥ b)", "relative_intensity": 19, "raman_active": false, "kinetic_energy": "F 59%, Mn 26%", "motion": "stretches Mn–F"}, {"frequency_cm-1": 565, "symmetry": "Au (∥ b)", "relative_intensity": 10, "raman_active": false, "kinetic_energy": "F 59%, Mn 22%, H 17%", "motion": "stretches Mn–F"}, {"frequency_cm-1": 578, "symmetry": "Bu (⊥ b)", "relative_intensity": 13, "raman_active": false, "kinetic_energy": "F 48%, Mn 40%", "motion": "stretches Mn–F"}, {"frequency_cm-1": 584, "symmetry": "Bg", "relative_intensity": null, "raman_active": true, "kinetic_energy": "F 49%, Mn 40%", "motion": "stretches Mn–F"}, {"frequency_cm-1": 584, "symmetry": "Au (∥ b)", "relative_intensity": 12, "raman_active": false, "kinetic_energy": "F 54%, Mn 41%", "motion": "stretches Mn–F"}, {"frequency_cm-1": 592, "symmetry": "Bu (⊥ b)", "relative_intensity": 0, "raman_active": false, "kinetic_energy": "F 54%, Mn 45%", "motion": "stretches Mn–F"}, {"frequency_cm-1": 724, "symmetry": "Ag", "relative_intensity": null, "raman_active": true, "kinetic_energy": "H 91%", "motion": "turns H₂O groups"}, {"frequency_cm-1": 738, "symmetry": "Au (∥ b)", "relative_intensity": 9, "raman_active": false, "kinetic_energy": "H 88%", "motion": "turns H₂O groups"}, {"frequency_cm-1": 744, "symmetry": "Bu (⊥ b)", "relative_intensity": 15, "raman_active": false, "kinetic_energy": "H 91%", "motion": "turns H₂O groups"}, {"frequency_cm-1": 748, "symmetry": "Bg", "relative_intensity": null, "raman_active": true, "kinetic_energy": "H 94%", "motion": "turns H₂O groups"}, {"frequency_cm-1": 783, "symmetry": "Bu (⊥ b)", "relative_intensity": 11, "raman_active": false, "kinetic_energy": "H 94%", "motion": "turns H₂O groups"}, {"frequency_cm-1": 785, "symmetry": "Ag", "relative_intensity": null, "raman_active": true, "kinetic_energy": "H 96%", "motion": "turns H₂O groups"}, {"frequency_cm-1": 797, "symmetry": "Au (∥ b)", "relative_intensity": 3, "raman_active": false, "kinetic_energy": "H 94%", "motion": "turns H₂O groups"}, {"frequency_cm-1": 801, "symmetry": "Bg", "relative_intensity": null, "raman_active": true, "kinetic_energy": "H 92%", "motion": "turns H₂O groups"}, {"frequency_cm-1": 1630, "symmetry": "Bu (⊥ b)", "relative_intensity": 2, "raman_active": false, "kinetic_energy": "H 93%", "motion": "bends H₂O groups"}, {"frequency_cm-1": 1631, "symmetry": "Bg", "relative_intensity": null, "raman_active": true, "kinetic_energy": "H 93%", "motion": "bends H₂O groups"}, {"frequency_cm-1": 1636, "symmetry": "Au (∥ b)", "relative_intensity": 6, "raman_active": false, "kinetic_energy": "H 93%", "motion": "bends H₂O groups"}, {"frequency_cm-1": 1638, "symmetry": "Ag", "relative_intensity": null, "raman_active": true, "kinetic_energy": "H 93%", "motion": "bends H₂O groups"}, {"frequency_cm-1": 3503, "symmetry": "Bu (⊥ b)", "relative_intensity": 38, "raman_active": false, "kinetic_energy": "H 95%", "motion": "stretches O–H"}, {"frequency_cm-1": 3505, "symmetry": "Bg", "relative_intensity": null, "raman_active": true, "kinetic_energy": "H 95%", "motion": "stretches O–H"}, {"frequency_cm-1": 3509, "symmetry": "Au (∥ b)", "relative_intensity": 34, "raman_active": false, "kinetic_energy": "H 95%", "motion": "stretches O–H"}, {"frequency_cm-1": 3510, "symmetry": "Ag", "relative_intensity": null, "raman_active": true, "kinetic_energy": "H 95%", "motion": "stretches O–H"}, {"frequency_cm-1": 3574, "symmetry": "Ag", "relative_intensity": null, "raman_active": true, "kinetic_energy": "H 93%", "motion": "stretches O–H"}, {"frequency_cm-1": 3574, "symmetry": "Au (∥ b)", "relative_intensity": 0, "raman_active": false, "kinetic_energy": "H 93%", "motion": "stretches O–H"}, {"frequency_cm-1": 3575, "symmetry": "Bu (⊥ b)", "relative_intensity": 100, "raman_active": false, "kinetic_energy": "H 93%", "motion": "stretches O–H"}, {"frequency_cm-1": 3577, "symmetry": "Bg", "relative_intensity": null, "raman_active": true, "kinetic_energy": "H 93%", "motion": "stretches O–H"}]}, "ground_state": {"method": "r²SCAN+U", "program": "dft", "energy_above_hull_meV_per_atom": 0, "magnetic_order": "ferrimagnetic"}, "notes_on_the_results": {"notes": ["The Born charges, as means over directions and each element's atoms, are 1.73 for Tl, 3.15 for Mn, −1.07 for O, 0.59 for H and −1.25 for F. A line's dipole needn't follow from the mean Born charges, since their principal values run from 2.61 to 3.78 for Mn, from −1.38 to −0.67 for O, from 0.31 to 1.13 for H and from −2.05 to −0.58 for F.", "The remaining notes are on the crystal's structure and ground state.", "Its opposed Mn moments are equal, as in an antiferromagnet, and it counts as ferrimagnetic only because no symmetry relates their sites."]}, "run_times": {"this_property": ["r²SCAN+U finite-difference Γ-point phonons with their ground state (36 atoms, 30 k-points, spin-polarised): 32 min on 16 vCPUs (Intel Xeon).", "r²SCAN+U single point with Berry-phase polarisation, 55 runs (36 atoms, 75 k-points, spin-polarised): 24 s to 2.8 min each on 16 vCPUs, summing to 75 min.", "HSE06 single point (36 atoms, 15 k-points, spin-polarised): 7.1 min on 16 vCPUs (Intel Xeon).", "HSE06 DFPT permittivity and Born charges with their ground state (36 atoms, 15 k-points, further k-points of its own for the field's response, spin-polarised): 14 min on 32 vCPUs (Intel Xeon).", "Together these used 38 vCPU-hours."]}}